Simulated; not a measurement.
{"formula": "Sr3Mg4In4", "space_group": "Immm", "property": "plasma frequency and Fermi velocity", "method": {"name": "r²SCAN", "program": "The DFT code and BoltzTraP2 26.3.1", "known_error": "In our tests on 28 metals, its plasma frequencies missed the measured ones by 13% in the median and were mostly too high, most of all in the magnets Fe and FeSn, at 1.7 and 2.6 times the measured."}, "notes": ["BoltzTraP2 interpolated the bands from 766 irreducible k-points. The sums over the Fermi surface are at 300 K, without spin–orbit coupling. The plasma frequency is Drude's, unscreened. All electrons are taken to have one mean free path λ, which isn't calculated. Correlations that make electrons heavier are left out."], "structure": {"cell": {"a": 4.87, "b": 8.136, "c": 16.284}, "sites": [["Sr", "2a", 0, 0, 0], ["Sr", "4j", 0.5, 0, 0.3747], ["Mg", "8l", 0, 0.3096, 0.3272], ["In", "4h", 0, 0.1829, 0.5], ["In", "4i", 0, 0, 0.2193]], "relaxed_in": "r²SCAN", "starting_structure": "a calculated one from the Alexandria database"}, "values": {"plasma_frequency_eV": 3.22, "rms_fermi_velocity_1e5_m_per_s": 4.46, "resistivity_times_mean_free_path_1e-16_ohm_m2": 22.6, "lowest_plasma_frequency_eV": 2.73, "highest_plasma_frequency_eV": 3.93, "resistivity_times_mean_free_path_along_best_axis_1e-16_ohm_m2": 15.5, "resistivity_times_mean_free_path_along_worst_axis_1e-16_ohm_m2": 31.6}, "ground_state": {"method": "r²SCAN", "program": "dft", "energy_above_hull_meV_per_atom": 13, "magnetic_order": "none"}, "notes_on_the_results": {"notes": ["The plasma frequency is 3.93 eV along a, 2.87 along b and 2.73 along c, with a root mean square of 3.22. On their own k-mesh, these sums have 0.58 states per eV and atom at the Fermi level.", "The resistivity times λ is 15.5 × 10⁻¹⁶ Ω m² along a, 27.4 along b and 31.6 along c, with a harmonic mean of 22.6."]}, "run_times": {"this_property": ["r²SCAN single point with band energies, 7 runs (11 atoms, 135 k-points): from 8 s (bands at 51 k-points) to 31 s (bands at 766 k-points) on 16 vCPUs (AMD EPYC), summing to 2.3 min.", "BoltzTraP2, band interpolation and Boltzmann transport, 4 runs (11 atoms, 7 bands): from 3 s (51 irreducible k-points) to 6 s (766 irreducible k-points) on 4 vCPUs (AMD EPYC), summing to 19 s.", "Together these used 39 vCPU-minutes."]}}